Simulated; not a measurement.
{"property": "energy of a planar fault", "host": "ZnO", "host_structure": "wurtzite", "fault": "I2 stacking fault on (0 0 0 1)", "condition": "10×10²⁰ free holes per cm³", "series": ["The I2 stacking fault on (0 0 0 1) in wurtzite ZnO, by free carriers"], "definition": "The energy is the excess over the perfect crystal, for each unit of the fault's area. The carriers have a uniform background of opposite charge in place of dopants, in the neutral crystal's lattice. The smearing weakens their binding, and a deep level can draw only on the carriers of this short cell.", "method": "r²SCAN, with plane waves and PAW, in a periodic cell of 36 atoms with no vacuum, and one fault in its 47 Å. The stacking defines the structure, so none was searched for. The atoms and the cell relaxed along the normal, keeping the threefold symmetry. The plane waves faded out smoothly about a cutoff of 540 eV, with Gaussian smearing of 0.1 eV, and energies are taken to zero width. It was relaxed on 16×16×1 (generalised) k-points, and its energy is on 31×31×2 (generalised). The DFT code's search for lower electronic states ran on each final structure, and included magnetic ones. HSE06, PBEsol and LDA repeated it as single points on r²SCAN's structures, at 510, 510 and 510 eV. The structures were scaled by 0.999 for PBEsol and 0.986 for LDA, which brings the pure host to that functional's own volume. HSE06 took the coarser mesh, and its energies add r²SCAN's change from that to the finer one. There is no spin–orbit coupling, and no vibration or temperature. Neighbours are listed out to 2.40 Å, or to 1.22 times the nearest one's distance if that is more.", "known_errors": "Against measured intrinsic, I2 and single Shockley faults in 20 semiconductors, the median error was 10% (6 mJ/m²) in r²SCAN, 11% in HSE06, 18% in PBEsol and 29% in LDA. r²SCAN missed by a factor of 1.7 to 4.6 in ZnO, where it was low, and in GaN, InN, BeO, ZnS and ZnSe, where it was high. Other stackings' energies weren't checked. Cells half as long again moved 14 faults' energies by 1.2 mJ/m² (0.5%) on average, and at most by 9 (2.5%). The effect of strain or of carriers hasn't been checked against measurements.", "fault_energy_mJ_per_m2": {"r2SCAN": 67.2, "HSE06": 80.3, "PBEsol": 52.6, "LDA": 50.7}, "agreement": "The methods agree on the sign. They span 29.6, or 47% of their mean size.", "at_the_fault_r2SCAN": {"energy_for_each_cell_of_the_plane_meV": 38.0, "area_of_that_cell_ang2": 9.07, "on_the_coarser_mesh_mJ_per_m2": 67.3, "expansion_along_the_normal_ang": 0.023, "layers_by_cubic_or_hexagonal_stacking": "hhhhhhhhcchhhhhhhh", "nearest_inequivalent_atoms": [{"element": "Zn", "height_ang": -4.91, "stacking": "hexagonal", "neighbours_ang": "4 O at 1.972", "bader_charge_e": 1.3}, {"element": "O", "height_ang": -2.93, "stacking": "hexagonal", "neighbours_ang": "4 Zn at 1.974", "bader_charge_e": -1.27}, {"element": "Zn", "height_ang": -2.3, "stacking": "cubic", "neighbours_ang": "3 O at 1.973, 1 O at 1.978", "bader_charge_e": 1.3}, {"element": "O", "height_ang": -0.32, "stacking": "cubic", "neighbours_ang": "4 Zn at 1.975", "bader_charge_e": -1.27}, {"element": "Zn", "height_ang": 0.32, "stacking": "cubic", "neighbours_ang": "3 O at 1.974, 1 O at 1.979", "bader_charge_e": 1.29}, {"element": "O", "height_ang": 2.3, "stacking": "cubic", "neighbours_ang": "3 Zn at 1.972, 1 Zn at 1.979", "bader_charge_e": -1.27}, {"element": "Zn", "height_ang": 2.93, "stacking": "hexagonal", "neighbours_ang": "4 O at 1.973", "bader_charge_e": 1.3}, {"element": "O", "height_ang": 4.91, "stacking": "hexagonal", "neighbours_ang": "3 Zn at 1.971, 1 Zn at 1.976", "bader_charge_e": -1.28}]}, "perfect_crystal_r2SCAN": {"space_group": "P6_3mc (186)", "unstrained_cell_to_which_the_indices_refer": {"a_ang": 3.236, "b_ang": 3.236, "c_ang": 5.212, "alpha": 90.0, "beta": 90.0, "gamma": 120.0}, "bulk_modulus_at_fixed_shape_and_sites_GPa": 150, "unstrained_gap_eV": 1.26, "atoms": [{"element": "O", "neighbours_ang": "3 Zn at 1.970, 1 Zn at 1.979", "bader_charge_e": -1.28}, {"element": "Zn", "neighbours_ang": "3 O at 1.970, 1 O at 1.979", "bader_charge_e": 1.3}]}, "structure_r2SCAN": {"space_group": "R3m (160)", "cell_ang": [[3.236, 0.0, 0.0], [1.618, 2.802, 0.0], [-1.618, -0.934, 46.928]], "atoms_ang": ["Zn 0.000 0.000 -0.011", "O 0.000 0.000 1.968", "Zn 3.236 1.868 2.595", "O 3.236 1.868 4.574", "Zn 0.000 0.000 5.200", "O 0.000 0.000 7.179", "Zn 3.236 1.868 7.806", "O 3.236 1.868 9.785", "Zn 0.000 0.000 10.412", "O 0.000 0.000 12.391", "Zn 3.236 1.868 13.018", "O 3.236 1.868 14.997", "Zn 0.000 0.000 15.624", "O 0.000 0.000 17.602", "Zn 3.236 1.868 18.232", "O 3.236 1.868 20.208", "Zn 0.000 0.000 20.843", "O 0.000 0.000 22.821", "Zn 1.618 0.934 23.458", "O 1.618 0.934 25.437", "Zn 3.236 1.868 26.070", "O 3.236 1.868 28.046", "Zn 1.618 0.934 28.675", "O 1.618 0.934 30.653", "Zn 3.236 1.868 31.281", "O 3.236 1.868 33.260", "Zn 1.618 0.934 33.887", "O 1.618 0.934 35.866", "Zn 3.236 1.868 36.493", "O 3.236 1.868 38.472", "Zn 1.618 0.934 39.099", "O 1.618 0.934 41.078", "Zn 3.236 1.868 41.705", "O 3.236 1.868 43.684", "Zn 1.618 0.934 44.310", "O 1.618 0.934 46.289"]}, "notes_on_the_results": {"doubts": ["In HSE06 the DFT code warned of excitonic_instability. That is a numerical caution on a cell with little or no gap, and not a finding."]}, "run_times": ["r²SCAN relaxation of the perfect crystal, in the DFT code (4 atoms): 13 s on 8 vCPUs (AMD EPYC).", "r²SCAN relaxation of a fault, with single points of it and of the perfect crystal, in the DFT code (36 atoms): 673 s on 16 vCPUs (Intel Xeon).", "HSE06 single points on r²SCAN's structures, in the DFT code (36 atoms): 1,228 s on 32 vCPUs (AMD EPYC).", "PBEsol search for the perfect crystal's volume, in the DFT code (4 atoms): 4 s on 8 vCPUs (AMD EPYC).", "PBEsol single points on r²SCAN's structures, in the DFT code (36 atoms): 327 s on 32 vCPUs (AMD EPYC 9755).", "LDA search for the perfect crystal's volume, in the DFT code (4 atoms): 6 s on 8 vCPUs (AMD EPYC).", "LDA single points on r²SCAN's structures, in the DFT code (36 atoms): 291 s on 32 vCPUs (AMD EPYC 9755)."]}